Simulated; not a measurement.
{"subject": "A step of wet etching: the Si–O bond of Si(OH)F₂–OSi(OH)₃, attacked in water by OH⁻ with N(CH₃)₄⁺, with 3 further water molecules", "context": "The cluster is a free molecule that stands for one site of SiO₂, with no lattice to hold it. The etchant is met in concentrated TMAH. Clusters and etchants are crossed systematically, so this needn't be a workable etch, and one step's rate isn't a film's etch rate.", "cluster_smiles": "O[Si](O)(O)[O:2][Si:1](O)(F)F", "etchant_smiles": "[OH-:3].C[N+](C)(C)C", "numbered_atoms": "1 is the centre, 2 leaves it, and 3 or an atom like it attacks. Protons on N, O, S and halogens are free to move, so the names are of the starting forms.", "total_charge": 0, "method": {"search": "A learned potential (OrbMol-v2), with a correction for the solvent that we fitted to DFT, searched at random for the complexes, intermediates and saddles, with protons passing directly or by way of the other molecules. It kept only paths on which the named etchant breaks the named bond, though a water may bind the centre too, and which leave the cluster's other bonds whole. So an attack by another of the molecules, on another bond or on a capping group may be faster. Most of that search ran on a quicker network that we taught to copy the potential, which then refined the lowest. All structures are closed shells, so no path by way of radicals, or of the solid's own electrons and holes, was searched.", "structures_and_vibrations": "B3LYP-D4 in PySCF, in a C-PCM continuum of water with SMD's radii (but at least 2 Å for metals), then converged the lowest candidates, followed each saddle downhill to both its ends by relaxations in short steps, and gave the vibrations, by differences of its forces. Its basis is def2-SVP on H to F, and def2-TZVP on heavier atoms without the main groups' f functions, with diffuse functions on N, chalcogens and halogens. Every structure, vibration and energy here is from DFT or beyond. ", "energies": "Final energies are single points by PySCF, in the def2-TZVPD basis with density fitting, in SMD's continuum of water at 25 °C, with SMD18's radii for Br and I and at least 2 Å for each metal. Elements past Kr have def2's scalar-relativistic core potentials, and there is no other relativity, no spin–orbit coupling and no counterpoise correction. The second continuum is C-PCM, with 1.2 times the van der Waals radii (1.32 Å for H, and at least 2.4 Å for metals) and no surface tensions. The values in a vacuum are on the same structures. There most ions with two or more negative charges don't bind their last electrons, which only the basis holds in. CCSD(T) is a composite estimate of its basis limit in a vacuum, with ωB97M-V's solvation energy added: Hartree–Fock in quadruple zeta, MP2's correlation extrapolated from triple and quadruple zeta (both by PySCF), and Psi4's DLPNO-CCSD(T) less its local MP2 in triple zeta, with its normal cut-offs, but for a tight one on pairs and looser ones on triples. The bases are jun-cc-pV(n+d)Z for H, B to F and Al to Cl, cc-pwCVnZ for the d block, and aug-cc-pwCVnZ less its highest diffuse shell for the heavier p block, with core potentials from Cu on. The d block's outer cores and the heavier p block's d shells are correlated, and other cores are frozen. On 14 small reactions of ours, the local approximation was 0.014 eV (0.6% of their mean size) from canonical CCSD(T) on average, and at most 0.04 eV (3%), and bound every complex a little too weakly.", "charges_and_bond_orders": "Charges, Wiberg's bond orders (both in intrinsic atomic orbitals) and frontier levels are ωB97M-V's in SMD. Atoms are numbered by their lines in that point's own structure, and angles are in degrees.", "free_energies": "A free energy adds to each method's energy the zero-point and thermal terms of a rigid rotor and harmonic oscillator, with Grimme's free-rotor entropy for soft modes, at 1 mol/L. Each state is the lowest arrangement that was found for it, with no symmetry number or entropy of conformers, so values are for one bond. Changes of conformer and of hydrogen bonds, the moves of protons away from an intermediate's centre or within the reactants' and products' complexes, and a metal's uptake of water are all taken to be fast.", "barriers_and_rates": "The barrier is the largest rise in free energy along the path, from the separate reactants, their complex, or any intermediate that is reached before that rise's top. B3LYP-D4, with estimated thermal terms, judges which minima off the path are so reached. But where such a minimum seemed deep enough to raise the barrier, and its way in lay within about 30 kJ/mol of that top, ωB97M-V at 25 °C settles it for all methods. Every method's barrier is along the path that is lowest by ωB97M-V, which needn't be its own lowest. Rates are Eyring's, with no tunnelling or recrossing. The continuum is that of pure water at 25 °C at every temperature, which is a rough stand-in for a hot or concentrated bath, and its own entropy is counted in the energy. Bringing molecules together costs a gas's entropy here, so a barrier from the separate reactants probably grows too fast with temperature, by roughly 15 kJ/mol in 100 K, and these rates give no reliable activation energy."}, "known_errors": "These calculations missed their check against measurements, in every method. On 31 measured rates of molecules in water, ωB97M-V's barriers are 13 kJ/mol (17%) off on average, which is over a hundredfold in rate. It orders 49 of 53 clearly different pairs of molecules' rates rightly, but its differences are about as far off as the measured ones are large. Against 19 etch rates of Si, Ge and their compounds, each taken as one site's barrier, it's 27 kJ/mol (30%) off, and orders only 16 of 21 clear pairs rightly, so it doesn't predict selectivities. Its 22 activation energies are 30 kJ/mol (51%) too low on average. No molecule tested an oxidation, fluoride's attack on Si, or any bond of Si or Ge but Si–O, and nothing tested HfO₂, ZrO₂, a low-k film or any III–V compound but AlN. For Si–O bonds, ωB97M-V's barriers are 13 kJ/mol (19%) too high on average for four methylsiloxanes with H₃O⁺ and OH⁻, but 30 (30%) too low against six etch rates of silica. Water's own path also runs in such a bath, so a barrier above water's doesn't mean that this etchant slows the step. In our own tests, three new searches in place of the one, with an earlier and less thorough way of following them up, moved 102 barriers by 4 kJ/mol (6%) on average, 13 of them by over 10, and by at most 26. Converging and vibrating the structures again in a triple-zeta basis on every atom moved 21 smaller cases' barriers by 1.2 kJ/mol (1.4%) on average, and by at most 4. The forces leave out the grid's response. Adding it, on a finer grid, moved 34 structures' free energies by 0.3 kJ/mol on average (0.4% of a typical barrier), and by at most 3.", "separate_reactants": {"about": "The zero of every level is the cluster alone at 1 mol/L, and the etchant together with its waters at 1 mol/L, each in the continuum. That leaves out the coming together of C₄H₁₂N⁺ and OH⁻ from a dilute bath, whose free energy is +6 kJ/mol by ωB97M-V at 1 mol/L, from three waters round each.", "cluster": {"centre": "Si6", "centre's_charge": 2.1, "centre's_neighbours": [{"atoms": "Si6–O5", "group": "O(Si), which leaves", "length_ang": 1.592, "bond_order": 0.76, "charge": -1.03, "hydrogen_bonds_accepted": 0}, {"atoms": "Si6–O7", "group": "OH", "length_ang": 1.607, "bond_order": 0.8, "charge": -0.91, "hydrogen_bonds_accepted": 0, "angle_from_the_leaving_atom": 111}, {"atoms": "Si6–F8", "group": "F", "length_ang": 1.597, "bond_order": 0.64, "charge": -0.58, "hydrogen_bonds_accepted": 0, "angle_from_the_leaving_atom": 110}, {"atoms": "Si6–F9", "group": "F", "length_ang": 1.595, "bond_order": 0.65, "charge": -0.57, "hydrogen_bonds_accepted": 0, "angle_from_the_leaving_atom": 109}], "highest_filled_eV": -11.676, "lowest_empty_eV": 0.455}, "etchant_with_its_waters": {"molecules": "C₄H₁₂N⁺ + OH⁻ + 3 H₂O", "highest_filled_eV": -9.823}}, "mechanism": "associative: the centre takes a new group, and the bond breaks afterwards", "lowest_path_found": [{"point": "the reactants' complex", "molecules": "Si₂H₃O₅F₂⁻ + C₄H₁₂N⁺ + 4 H₂O", "free_energy_at_25_C_kJ_per_mol": {"ωB97M-V": -59.6, "PBE0-D3(BJ)": -63.4, "r²SCAN-D4": -63.8, "LC-ωPBE-D3(BJ)": -58.6, "ωB97M-V in C-PCM": -63.1}, "energy_without_thermal_terms_by_ωB97M-V_kJ_per_mol": -136.5, "centre": "Si6", "centre's_charge": 1.99, "centre's_neighbours": [{"atoms": "Si6–O5", "group": "O(Si), which leaves", "length_ang": 1.618, "bond_order": 0.72, "charge": -1.03, "hydrogen_bonds_accepted": 0}, {"atoms": "Si6–O7", "group": "O", "length_ang": 1.568, "bond_order": 0.99, "charge": -1.05, "hydrogen_bonds_accepted": 3, "angle_from_the_leaving_atom": 116}, {"atoms": "Si6–F8", "group": "F", "length_ang": 1.616, "bond_order": 0.61, "charge": -0.59, "hydrogen_bonds_accepted": 0, "angle_from_the_leaving_atom": 106}, {"atoms": "Si6–F9", "group": "F", "length_ang": 1.614, "bond_order": 0.61, "charge": -0.59, "hydrogen_bonds_accepted": 0, "angle_from_the_leaving_atom": 105}], "imaginary_modes_counted_as_real_per_cm": ["27i"]}, {"point": "saddle 1", "what": "Between the two ends of its descents, Si6–O10 forms.", "unstable_mode_per_cm": "136i", "that_mode_mostly_changes": ["Si6–O10"], "free_energy_at_25_C_kJ_per_mol": {"ωB97M-V": -20.1, "PBE0-D3(BJ)": -19.7, "r²SCAN-D4": -22.1, "LC-ωPBE-D3(BJ)": -18.3, "ωB97M-V in C-PCM": -25.8}, "energy_without_thermal_terms_by_ωB97M-V_kJ_per_mol": -100.6, "note": "By ωB97M-V, with the thermal terms, it lies under a neighbouring minimum, and so is no barrier from that side.", "centre": "Si6", "centre's_charge": 2.0, "centre's_neighbours": [{"atoms": "Si6–O5", "group": "O(Si), which leaves", "length_ang": 1.616, "bond_order": 0.75, "charge": -1.03, "hydrogen_bonds_accepted": 0}, {"atoms": "Si6–O7", "group": "OH", "length_ang": 1.639, "bond_order": 0.76, "charge": -0.9, "hydrogen_bonds_accepted": 0, "angle_from_the_leaving_atom": 122}, {"atoms": "Si6–F8", "group": "F", "length_ang": 1.648, "bond_order": 0.56, "charge": -0.62, "hydrogen_bonds_accepted": 0, "angle_from_the_leaving_atom": 98}, {"atoms": "Si6–F9", "group": "F", "length_ang": 1.62, "bond_order": 0.61, "charge": -0.59, "hydrogen_bonds_accepted": 0, "angle_from_the_leaving_atom": 116}, {"atoms": "Si6–O10", "group": "OH₂", "length_ang": 2.167, "bond_order": 0.27, "charge": -0.75, "hydrogen_bonds_accepted": 0, "angle_from_the_leaving_atom": 86}]}, {"point": "intermediate 1", "what": "an adduct", "molecules": "Si₂H₅O₆F₂⁻ + C₄H₁₂N⁺ + 3 H₂O", "free_energy_at_25_C_kJ_per_mol": {"ωB97M-V": -16.8, "PBE0-D3(BJ)": -16.5, "r²SCAN-D4": -21.1, "LC-ωPBE-D3(BJ)": -15.2, "ωB97M-V in C-PCM": -24.1}, "energy_without_thermal_terms_by_ωB97M-V_kJ_per_mol": -103.4, "centre": "Si6", "centre's_charge": 1.97, "centre's_neighbours": [{"atoms": "Si6–O5", "group": "O(Si), which leaves", "length_ang": 1.634, "bond_order": 0.7, "charge": -1.03, "hydrogen_bonds_accepted": 0}, {"atoms": "Si6–O7", "group": "OH", "length_ang": 1.657, "bond_order": 0.73, "charge": -0.91, "hydrogen_bonds_accepted": 0, "angle_from_the_leaving_atom": 120}, {"atoms": "Si6–F8", "group": "F", "length_ang": 1.693, "bond_order": 0.53, "charge": -0.64, "hydrogen_bonds_accepted": 0, "angle_from_the_leaving_atom": 95}, {"atoms": "Si6–F9", "group": "F", "length_ang": 1.637, "bond_order": 0.59, "charge": -0.6, "hydrogen_bonds_accepted": 0, "angle_from_the_leaving_atom": 116}, {"atoms": "Si6–O18", "group": "OH₂", "length_ang": 1.883, "bond_order": 0.41, "charge": -0.73, "hydrogen_bonds_accepted": 0, "angle_from_the_leaving_atom": 92}]}, {"point": "saddle 2", "what": "Between the two ends of its descents, H36 moves from O16 to O3 and H40 moves from O18 to O16.", "unstable_mode_per_cm": "1086i", "that_mode_mostly_changes": ["O18–H40", "O16–H40", "O3–H36", "O16–H36"], "free_energy_at_25_C_kJ_per_mol": {"ωB97M-V": -15.7, "PBE0-D3(BJ)": -21.2, "r²SCAN-D4": -29.0, "LC-ωPBE-D3(BJ)": -18.8, "ωB97M-V in C-PCM": -23.8}, "energy_without_thermal_terms_by_ωB97M-V_kJ_per_mol": -87.5, "centre": "Si6", "centre's_charge": 1.96, "centre's_neighbours": [{"atoms": "Si6–O5", "group": "O(Si), which leaves", "length_ang": 1.651, "bond_order": 0.67, "charge": -1.03, "hydrogen_bonds_accepted": 0}, {"atoms": "Si6–O7", "group": "OH", "length_ang": 1.669, "bond_order": 0.72, "charge": -0.92, "hydrogen_bonds_accepted": 0, "angle_from_the_leaving_atom": 120}, {"atoms": "Si6–F8", "group": "F", "length_ang": 1.714, "bond_order": 0.51, "charge": -0.65, "hydrogen_bonds_accepted": 0, "angle_from_the_leaving_atom": 92}, {"atoms": "Si6–F9", "group": "F", "length_ang": 1.647, "bond_order": 0.58, "charge": -0.61, "hydrogen_bonds_accepted": 0, "angle_from_the_leaving_atom": 116}, {"atoms": "Si6–O18", "group": "OH₂", "length_ang": 1.8, "bond_order": 0.49, "charge": -0.81, "hydrogen_bonds_accepted": 0, "angle_from_the_leaving_atom": 95}], "other_changing_bonds": [{"atoms": "O3–H36", "length_ang": 1.261, "bond_order": 0.37}, {"atoms": "O16–H36", "length_ang": 1.163, "bond_order": 0.47}, {"atoms": "O16–H40", "length_ang": 1.215, "bond_order": 0.42}, {"atoms": "O18–H40", "length_ang": 1.205, "bond_order": 0.42}]}, {"point": "intermediate 2", "what": "an adduct", "molecules": "Si₂H₅O₆F₂⁻ + C₄H₁₂N⁺ + 3 H₂O", "free_energy_at_25_C_kJ_per_mol": {"ωB97M-V": -88.5, "PBE0-D3(BJ)": -79.1, "r²SCAN-D4": -84.2, "LC-ωPBE-D3(BJ)": -84.0, "ωB97M-V in C-PCM": -94.4}, "energy_without_thermal_terms_by_ωB97M-V_kJ_per_mol": -169.0, "centre": "Si6", "centre's_charge": 1.94, "centre's_neighbours": [{"atoms": "Si6–O5", "group": "O(Si), which leaves", "length_ang": 1.664, "bond_order": 0.66, "charge": -1.03, "hydrogen_bonds_accepted": 0}, {"atoms": "Si6–O7", "group": "OH", "length_ang": 1.682, "bond_order": 0.68, "charge": -0.89, "hydrogen_bonds_accepted": 1, "angle_from_the_leaving_atom": 117}, {"atoms": "Si6–F8", "group": "F", "length_ang": 1.753, "bond_order": 0.45, "charge": -0.63, "hydrogen_bonds_accepted": 1, "angle_from_the_leaving_atom": 90}, {"atoms": "Si6–F9", "group": "F", "length_ang": 1.713, "bond_order": 0.48, "charge": -0.64, "hydrogen_bonds_accepted": 0, "angle_from_the_leaving_atom": 92}, {"atoms": "Si6–O18", "group": "OH", "length_ang": 1.669, "bond_order": 0.72, "charge": -0.92, "hydrogen_bonds_accepted": 0, "angle_from_the_leaving_atom": 120}], "imaginary_modes_counted_as_real_per_cm": ["3i"]}, {"point": "saddle 3", "what": "Between the two ends of its descents, Si6–O5 breaks.", "unstable_mode_per_cm": "67i", "that_mode_mostly_changes": ["O5–Si6"], "free_energy_at_25_C_kJ_per_mol": {"ωB97M-V": -15.1, "PBE0-D3(BJ)": -12.2, "r²SCAN-D4": -19.3, "LC-ωPBE-D3(BJ)": -8.3, "ωB97M-V in C-PCM": -24.8}, "energy_without_thermal_terms_by_ωB97M-V_kJ_per_mol": -93.9, "centre": "Si6", "centre's_charge": 2.0, "centre's_neighbours": [{"atoms": "Si6–O5", "group": "O(Si), which leaves", "length_ang": 2.504, "bond_order": 0.16, "charge": -1.04, "hydrogen_bonds_accepted": 2}, {"atoms": "Si6–O7", "group": "OH", "length_ang": 1.615, "bond_order": 0.81, "charge": -0.93, "hydrogen_bonds_accepted": 0, "angle_from_the_leaving_atom": 83}, {"atoms": "Si6–F8", "group": "F", "length_ang": 1.612, "bond_order": 0.61, "charge": -0.58, "hydrogen_bonds_accepted": 0, "angle_from_the_leaving_atom": 78}, {"atoms": "Si6–F9", "group": "F", "length_ang": 1.633, "bond_order": 0.58, "charge": -0.61, "hydrogen_bonds_accepted": 0, "angle_from_the_leaving_atom": 175}, {"atoms": "Si6–O10", "group": "OH", "length_ang": 1.616, "bond_order": 0.8, "charge": -0.92, "hydrogen_bonds_accepted": 0, "angle_from_the_leaving_atom": 84}], "other_imaginary_modes_counted_as_real_per_cm": ["4i"]}, {"point": "the products' complex", "molecules": "SiH₄O₄ + SiHO₂F₂⁻ + C₄H₁₂N⁺ + 3 H₂O", "free_energy_at_25_C_kJ_per_mol": {"ωB97M-V": -40.4, "PBE0-D3(BJ)": -46.1, "r²SCAN-D4": -45.3, "LC-ωPBE-D3(BJ)": -36.9, "ωB97M-V in C-PCM": -52.5}, "energy_without_thermal_terms_by_ωB97M-V_kJ_per_mol": -121.6, "centre": "Si6", "centre's_charge": 1.98, "centre's_neighbours": [{"atoms": "Si6–O5", "group": "OH(Si), which leaves", "length_ang": 3.549, "bond_order": 0, "charge": -0.92, "hydrogen_bonds_accepted": 1}, {"atoms": "Si6–O7", "group": "OH", "length_ang": 1.629, "bond_order": 0.76, "charge": -0.94, "hydrogen_bonds_accepted": 0}, {"atoms": "Si6–F8", "group": "F", "length_ang": 1.619, "bond_order": 0.6, "charge": -0.6, "hydrogen_bonds_accepted": 0}, {"atoms": "Si6–F9", "group": "F", "length_ang": 1.621, "bond_order": 0.6, "charge": -0.6, "hydrogen_bonds_accepted": 0}, {"atoms": "Si6–O10", "group": "O", "length_ang": 1.569, "bond_order": 1.0, "charge": -1.08, "hydrogen_bonds_accepted": 2}]}], "barrier": {"at_25_C_kJ_per_mol": {"ωB97M-V": 73.4, "PBE0-D3(BJ)": 67.0, "r²SCAN-D4": 64.9, "LC-ωPBE-D3(BJ)": 75.8, "ωB97M-V in C-PCM": 69.6}, "range_over_the_methods_kJ_per_mol": 10.9, "that_range_as_percent_of_ωB97M-V's_barrier": 15, "by_ωB97M-V_it_runs": "from intermediate 2 to saddle 3", "its_parts_by_ωB97M-V_kJ_per_mol": {"energy_in_a_vacuum": 66.3, "the_continuum": 8.8, "zero_point_energy": -2.8, "thermal_enthalpy": -2.2, "minus_T_times_entropy": 3.3}, "the_same_rise_by_the_structures'_B3LYP-D4_kJ_per_mol": 61.8}, "rates": [{"celsius": 25, "barrier_by_ωB97M-V_kJ_per_mol": 73.4, "log10_of_the_rate_per_second_with_1_mol_per_L_of_etchant_with_its_parts_together": {"ωB97M-V": -0.1, "PBE0-D3(BJ)": 1.1, "r²SCAN-D4": 1.4, "LC-ωPBE-D3(BJ)": -0.5, "ωB97M-V in C-PCM": 0.6}}, {"celsius": 80, "barrier_by_ωB97M-V_kJ_per_mol": 74.0, "log10_of_the_rate_per_second_with_1_mol_per_L_of_etchant_with_its_parts_together": {"ωB97M-V": 1.9, "PBE0-D3(BJ)": 2.9, "r²SCAN-D4": 3.2, "LC-ωPBE-D3(BJ)": 1.6, "ωB97M-V in C-PCM": 2.5}}], "net_reaction": {"about": "That bond's reaction with the neutral reagent, between separate molecules in the continuum with no explicit water, each at 1 mol/L but for water, which is pure. Against eight measured equilibria, ωB97M-V's net reactions are 28 kJ/mol (109%) too favourable for the four in which HF replaces a borate's OH, and 6 (47%) off on average for the rest.", "smiles": "O + O[Si](O)(O)O[Si](O)(F)F >> O[Si](O)(F)F + O[Si](O)(O)O", "free_energy_at_25_C_kJ_per_mol": {"ωB97M-V": -2.6, "PBE0-D3(BJ)": -2.1, "r²SCAN-D4": -2.9, "LC-ωPBE-D3(BJ)": -0.9, "CCSD(T)": -0.2, "ωB97M-V in C-PCM": -1.6}, "energy_without_thermal_terms_by_ωB97M-V_kJ_per_mol": 17.3}, "other_saddles_or_held_points": {"about": "These are the structures' own B3LYP-D4 energies, with no thermal terms, above the reactants' complex. None is on the paths above.", "list": [{"between": ["the reactants' complex", "intermediate 2"], "is_a_saddle": true, "energy_kJ_per_mol": 55.7, "changing_bonds_ang": ["O–H 1.39", "Si–O 2.07", "O–H 1.09"]}, {"between": ["the products' complex", "an adduct"], "is_a_saddle": true, "energy_kJ_per_mol": 70.2, "changing_bonds_ang": ["O–Si 2.26"]}, {"between": ["intermediate 2", "an adduct"], "is_a_saddle": true, "energy_kJ_per_mol": 72.5, "changing_bonds_ang": ["O–H 1.32", "O–H 1.04", "O–H 1.13", "O–H 1.50", "O–H 1.02"]}]}, "starts_in_the_search": 9970, "series": ["Si–OSi(OH)₃, with OH or F on the centre, in which what changes is the number of F groups on the centre", "M(OH)F₂–OM(OH)₃, in which what changes is the element M", "Si(OH)F₂–OSi(OH)₃ with each etchant"], "structures_ang": {"the separate cluster": ["O -1.873 1.685 -0.777", "Si -0.954 0.345 -0.823", "O -0.607 0.201 -2.406", "O -1.655 -0.974 -0.166", "O 0.406 0.544 0.062", "Si 1.476 0.082 1.145", "O 1.828 -1.475 0.961", "F 0.938 0.383 2.619", "F 2.775 0.997 1.005", "H -2.226 1.993 0.071", "H -0.064 -0.541 -2.711", "H -2.493 -1.302 -0.526", "H 2.450 -1.937 1.546"], "the reactants' complex": ["O 2.044 2.359 1.695", "Si 2.352 0.999 0.837", "O 3.947 0.962 0.517", "O 1.843 -0.224 1.773", "O 1.511 1.022 -0.569", "Si 1.055 0.284 -1.935", "O 0.773 -1.254 -1.833", "F 2.177 0.638 -3.043", "F -0.217 1.126 -2.464", "O 2.997 -2.756 -1.762", "C -1.746 2.149 0.575", "N -2.463 0.918 1.042", "C -3.876 1.268 1.402", "C -1.762 0.361 2.244", "C -2.468 -0.106 -0.052", "O 0.484 -2.219 0.645", "O -1.498 -2.376 -2.752", "O 4.836 -0.807 -1.269", "H 2.452 3.188 1.404", "H 4.281 0.301 -0.154", "H 1.325 -0.982 1.377", "H 2.141 -2.248 -1.799", "H 2.911 -3.341 -0.994", "H -1.749 2.883 1.389", "H -0.719 1.875 0.312", "H -2.270 2.546 -0.302", "H -4.381 0.360 1.750", "H -4.373 1.665 0.509", "H -3.855 2.024 2.196", "H -1.782 1.115 3.039", "H -2.287 -0.547 2.563", "H -0.728 0.127 1.966", "H -2.959 0.323 -0.933", "H -3.014 -0.990 0.300", "H -1.433 -0.374 -0.285", "H 0.512 -1.898 -0.299", "H -0.448 -2.163 0.905", "H -0.668 -1.949 -2.411", "H -2.111 -2.349 -2.003", "H 4.988 -0.381 -2.127", "H 4.179 -1.528 -1.453"], "saddle 1": ["O 0.536 -0.613 2.175", "Si 1.523 -1.432 1.225", "O 0.822 -2.461 0.170", "O 2.599 -2.392 2.042", "O 2.424 -0.356 0.341", "Si 2.972 1.159 0.209", "O 2.265 2.267 -0.770", "F 4.235 0.866 -0.809", "F 3.898 1.694 1.427", "O 1.381 1.712 1.572", "C -1.379 0.824 -0.656", "N -1.223 0.721 -2.144", "C -2.461 0.115 -2.733", "C -1.011 2.089 -2.720", "C -0.042 -0.145 -2.467", "O -1.862 -2.798 0.227", "O 0.898 -0.710 4.831", "O -2.053 -1.061 2.305", "H 0.949 0.849 1.923", "H -0.165 -2.559 0.160", "H 3.160 -1.957 2.700", "H 1.444 2.648 -0.425", "H 1.692 2.208 2.345", "H -0.472 1.270 -0.238", "H -2.249 1.455 -0.442", "H -1.527 -0.182 -0.252", "H -2.334 0.049 -3.820", "H -2.596 -0.884 -2.303", "H -3.314 0.756 -2.484", "H -0.104 2.515 -2.277", "H -0.899 1.995 -3.806", "H -1.883 2.707 -2.477", "H 0.851 0.309 -2.027", "H -0.212 -1.139 -2.039", "H 0.054 -0.206 -3.557", "H -2.307 -2.411 -0.542", "H -2.061 -2.182 0.980", "H 0.964 -1.647 5.066", "H 0.774 -0.706 3.842", "H -2.224 -1.485 3.159", "H -1.064 -0.881 2.290"], "intermediate 1": ["O -0.396 1.708 2.224", "Si -1.517 1.865 1.012", "O -1.073 3.046 0.052", "O -3.026 2.074 1.681", "O -1.646 0.403 0.282", "Si -2.503 -0.552 -0.730", "O -1.792 -1.872 -1.436", "F -3.201 -1.478 0.504", "F -3.981 -0.004 -1.171", "O 1.193 2.692 -1.221", "C 2.986 -2.220 1.691", "N 1.758 -1.665 1.036", "C 2.002 -0.240 0.642", "C 1.435 -2.470 -0.186", "C 0.606 -1.730 1.995", "O -2.404 2.938 -2.176", "O 0.694 0.429 -2.593", "O -1.895 0.377 -2.251", "H -0.492 0.951 2.820", "H 1.889 2.575 -0.557", "H -3.210 2.941 2.070", "H -1.888 -2.687 -0.922", "H 0.342 2.840 -0.693", "H 2.789 -3.261 1.975", "H 3.815 -2.169 0.975", "H 3.210 -1.617 2.579", "H 2.240 0.335 1.543", "H 1.095 0.149 0.171", "H 2.839 -0.213 -0.065", "H 2.280 -2.400 -0.881", "H 1.275 -3.512 0.117", "H 0.527 -2.062 -0.642", "H 0.862 -1.144 2.885", "H -0.278 -1.309 1.505", "H 0.437 -2.780 2.262", "H -1.875 3.082 -1.319", "H -1.924 3.416 -2.868", "H 0.924 0.593 -3.519", "H 0.941 1.264 -2.105", "H -2.139 1.360 -2.286", "H -0.895 0.346 -2.402"], "saddle 2": ["O -0.345 1.736 2.130", "Si -1.554 1.827 1.010", "O -1.163 3.011 0.003", "O -3.009 2.074 1.767", "O -1.730 0.379 0.294", "Si -2.488 -0.523 -0.862", "O -1.689 -1.803 -1.577", "F -3.173 -1.576 0.305", "F -4.012 -0.037 -1.254", "O 1.249 2.726 -1.147", "C 3.009 -2.105 1.732", "N 1.732 -1.710 1.054", "C 1.876 -0.336 0.473", "C 1.427 -2.683 -0.045", "C 0.612 -1.719 2.051", "O -2.366 2.871 -2.091", "O 0.729 0.550 -2.705", "O -1.932 0.499 -2.235", "H -0.391 1.019 2.779", "H 1.902 2.550 -0.453", "H -3.130 2.925 2.214", "H -1.785 -2.633 -1.089", "H 0.384 2.856 -0.667", "H 2.886 -3.113 2.145", "H 3.815 -2.092 0.989", "H 3.215 -1.386 2.533", "H 2.111 0.362 1.284", "H 0.929 -0.060 0.000", "H 2.684 -0.353 -0.267", "H 2.255 -2.666 -0.764", "H 1.322 -3.682 0.394", "H 0.493 -2.376 -0.529", "H 0.855 -1.011 2.851", "H -0.308 -1.413 1.541", "H 0.513 -2.733 2.454", "H -1.785 3.022 -1.094", "H -1.884 3.333 -2.795", "H 0.903 0.809 -3.622", "H 0.983 1.340 -2.159", "H -2.179 1.678 -2.222", "H -0.958 0.444 -2.423"], "intermediate 2": ["O 1.057 -2.673 0.294", "Si 0.441 -2.181 -1.136", "O 1.646 -1.437 -1.934", "O -0.031 -3.467 -2.058", "O -0.809 -1.159 -0.921", "Si -2.394 -1.263 -0.424", "O -2.669 -1.225 1.234", "F -2.515 0.485 -0.488", "F -2.329 -2.972 -0.336", "O -1.414 1.691 -2.682", "C 0.859 1.908 -0.095", "N 1.326 1.544 1.284", "C 1.675 2.789 2.041", "C 2.534 0.663 1.185", "C 0.232 0.810 2.000", "O -0.589 -2.592 2.450", "O 0.928 0.566 -3.554", "O -3.617 -1.394 -1.552", "H 0.466 -2.674 1.092", "H 1.392 -0.713 -2.570", "H -0.860 -3.877 -1.760", "H -2.758 -0.331 1.596", "H -1.270 2.620 -2.449", "H 0.592 0.989 -0.623", "H -0.016 2.561 -0.003", "H 1.673 2.428 -0.613", "H 2.018 2.503 3.042", "H 2.471 3.314 1.499", "H 0.780 3.418 2.108", "H 3.322 1.211 0.656", "H 2.260 -0.242 0.632", "H 2.861 0.405 2.199", "H -0.647 1.462 2.057", "H -0.003 -0.096 1.435", "H 0.586 0.553 3.005", "H -0.897 -3.475 2.702", "H -1.390 -2.130 2.105", "H 0.748 0.280 -4.462", "H 0.077 0.961 -3.234", "H -3.961 -0.542 -1.857", "H -1.776 1.280 -1.867"], "saddle 3": ["O 1.083 -0.797 2.555", "Si 0.990 0.809 2.105", "O 1.537 1.742 3.361", "O 2.011 0.943 0.830", "O -0.540 1.157 1.856", "Si -2.443 -0.399 1.378", "O -3.233 0.584 2.387", "F -2.134 0.222 -0.077", "F -3.689 -1.361 0.942", "O -1.417 -1.542 1.880", "C -0.825 -2.260 -2.285", "N 0.564 -1.726 -2.105", "C 1.105 -2.187 -0.785", "C 1.442 -2.233 -3.209", "C 0.532 -0.227 -2.140", "O -1.862 2.586 3.574", "O 1.530 2.987 -0.880", "O -1.040 2.977 -0.014", "H 1.811 -1.337 2.213", "H 2.482 1.699 3.567", "H 1.904 1.716 0.217", "H -2.788 1.340 2.848", "H 0.569 3.080 -0.643", "H -0.784 -3.355 -2.247", "H -1.454 -1.873 -1.476", "H -1.204 -1.924 -3.257", "H 1.138 -3.282 -0.787", "H 0.442 -1.827 0.008", "H 2.112 -1.772 -0.657", "H 1.035 -1.884 -4.165", "H 1.448 -3.329 -3.173", "H 2.454 -1.839 -3.057", "H 0.120 0.087 -3.107", "H -0.100 0.128 -1.320", "H 1.556 0.145 -2.022", "H -0.496 -1.320 2.160", "H -2.067 3.450 3.186", "H -1.205 2.160 2.942", "H 1.935 3.834 -0.639", "H -1.634 2.553 -0.650", "H -0.884 2.277 0.686"], "the products' complex": ["O 2.201 1.732 1.813", "Si 0.789 1.060 2.240", "O 0.799 -0.593 2.050", "O 0.577 1.425 3.818", "O -0.423 1.584 1.286", "Si -2.793 -1.055 1.412", "O -1.476 -2.000 1.567", "F -3.971 -1.842 2.197", "F -3.294 -1.203 -0.122", "O -2.647 0.441 1.861", "C -0.293 -2.414 -1.784", "N 0.517 -1.216 -2.177", "C 1.753 -1.148 -1.331", "C 0.903 -1.325 -3.621", "C -0.294 0.027 -1.969", "O -0.043 3.315 -0.788", "O 2.555 2.469 -0.743", "O -2.013 0.941 4.426", "H 2.378 1.968 0.861", "H 1.396 -1.109 2.613", "H -0.335 1.234 4.167", "H -0.621 -1.534 1.738", "H 1.648 2.841 -0.888", "H 0.321 -3.311 -1.929", "H -0.580 -2.310 -0.732", "H -1.185 -2.454 -2.419", "H 1.452 -1.067 -0.281", "H 2.329 -0.265 -1.630", "H 2.338 -2.061 -1.495", "H -0.012 -1.364 -4.224", "H 1.491 -2.240 -3.757", "H 1.500 -0.445 -3.889", "H -1.208 -0.048 -2.570", "H -0.538 0.111 -0.905", "H 0.305 0.888 -2.285", "H -1.344 1.173 1.457", "H -0.553 3.014 -1.555", "H -0.278 2.689 -0.060", "H 3.153 3.230 -0.801", "H -2.334 0.726 3.505", "H -2.171 0.137 4.944"]}, "run_times": ["search by a learned potential (OrbMol-v2) plus a model of solvation (41 atoms): 1,016 s on 32 vCPUs (Intel Xeon).", "convergence of saddles, with the descents to their ends, by B3LYP-D4 in C-PCM water, in PySCF, 6 runs (41 atoms): 1,578 to 2,394 s each on 16 vCPUs (AMD EPYC).", "relaxation of the lowest candidates by B3LYP-D4 in C-PCM water, in PySCF, 4 runs (41 atoms): 1,299 to 1,653 s each on 16 vCPUs (AMD EPYC, Intel Xeon).", "vibrations by B3LYP-D4 in C-PCM water, in PySCF, 14 runs (41 atoms): 1,025 to 1,475 s each on 32 vCPUs (AMD EPYC, Intel Xeon).", "def2-TZVPD single points in PySCF, in four functionals in SMD water, and in ωB97M-V also in C-PCM and a vacuum, 10 runs (41 atoms): 921 to 1,549 s each on 16 vCPUs (AMD EPYC, Intel Xeon).", "search by a learned potential (OrbMol-v2) plus a model of solvation, 2 runs (13 to 28 atoms): 153 to 2,044 s each on 16 vCPUs (AMD EPYC).", "relaxation of the lowest candidates by B3LYP-D4 in C-PCM water, in PySCF, 4 runs (3 to 13 atoms): 17 to 459 s each on 4 vCPUs (AMD EPYC).", "vibrations by B3LYP-D4 in C-PCM water, in PySCF, 2 runs (13 to 28 atoms): 144 to 659 s each on 16 vCPUs (AMD EPYC).", "relaxation of the lowest candidates by B3LYP-D4 in C-PCM water, in PySCF (28 atoms): 419 s on 8 vCPUs (AMD EPYC).", "search by a learned potential (OrbMol-v2) plus a model of solvation, 3 runs (3 to 9 atoms): 10 to 208 s each on 4 vCPUs (AMD EPYC).", "vibrations by B3LYP-D4 in C-PCM water, in PySCF, 3 runs (3 to 9 atoms): 7 to 62 s each on 4 vCPUs (AMD EPYC).", "def2-TZVPD single points in PySCF, in four functionals in SMD water, and in ωB97M-V also in C-PCM and a vacuum, 5 runs (3 to 28 atoms): 18 to 758 s each on 4 vCPUs (AMD EPYC, Intel Xeon)."]}